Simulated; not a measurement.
{"formula": "YRuIn4", "space_group": "Pmma", "property": "Mössbauer parameters", "of": {"nucleus": "99Ru"}, "method": {"name": "r²SCAN", "program": "dft", "known_error": "In our tests its isomer shifts missed 11 measured ones by 0.06 mm/s on average, of a range of 1.9."}, "notes": ["The parameters are for atoms at rest. Velocities are for the γ ray of 89.4 keV. The coupling is eQVzz, for the excited level's tabulated quadrupole moment Q of +231 mb (Stone, IAEA, INDC(NDS)-0833, 2021).", "The isomer shift is against Ru metal, from the density at the nucleus by a straight line that is fitted to the measured shifts of 11 sites. Four of those are complex ions, which we calculated in salts of our own choice. We haven't compared this nucleus's calculated couplings with measured ones.", "Spin–orbit coupling is left out, which can move the gradients at and beside In. In our tests it moved some heavy elements' by next to nothing, and Bi's in Bi₂Se₃ by over half.", "Where the asymmetry is near 1, the signs and Vzz's axis say little."], "values": {"sites": {"Ru": {"isomer_shift_mm_per_s": -0.54, "quadrupole_coupling_mm_per_s": -0.06, "Vzz_1e21_V_per_m2": -0.79, "asymmetry": 0.82, "Vzz_axis": "along b"}}}, "structure": {"cell": {"a": 8.594, "b": 4.305, "c": 7.308}, "sites": [["Y", "2e", 0.25, 0, 0.3988], ["Ru", "2e", 0.25, 0, 0.7975], ["In", "2a", 0, 0, 0], ["In", "2f", 0.25, 0.5, 0.0629], ["In", "4j", 0.0637, 0.5, 0.6833]], "relaxed_in": "r²SCAN", "starting_structure": "a calculated one from the Alexandria database"}, "ground_state": {"method": "r²SCAN", "program": "dft", "energy_above_hull_meV_per_atom": 32, "magnetic_order": "none"}, "notes_on_the_results": {"notes": ["By Löwdin's projections, Ru's d orbitals hold 7.64 electrons, and dxy + dx²−y² − (dxz + dyz)/2 − dz² is −0.06, with z along the axis of Vzz. These counts move charge from anions to cations, so they compare only between sites with like neighbours, and to about 0.03 electron. A positive imbalance makes Vzz more positive, but uneven p orbitals, which aren't counted, often outweigh it."]}, "run_times": {"this_property": ["r²SCAN single point with electric field gradients (12 atoms, 720 k-points): 14 s on 16 vCPUs (AMD EPYC).", "r²SCAN single point with electric field gradients (12 atoms, 320 k-points): 23 s on 4 vCPUs (AMD EPYC).", "r²SCAN single point (12 atoms, 320 k-points): 45 s on 4 vCPUs (AMD EPYC).", "Together these used 8.3 vCPU-minutes."]}}